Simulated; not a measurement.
{"material": "amorphous Zr₀.₆Ta₀.₄O₂.₂ on 4H-SiC", "family": "amorphous insulators on GaN and silicon carbide", "design": {"channel": "4H-SiC", "host": "Zr", "guest": "Ta", "share": 0.4, "nitrogen": 0}, "what": "one periodic stack of amorphous Zr₀.₆Ta₀.₄O₂.₂ and 4H-SiC(0001), with two interfaces", "formula": "Ta12Zr18C120H24O78Si120", "method": "Quenched from the melt with the learned potential PET-MAD, and partly relaxed in r²SCAN with the channel's inner planes held. The barriers use this stack's line-up, HSE06 edges for the channel, and dielectric-dependent PBE0 edges for the vibrating glass. The channel is two mirrored halves, whose backs are capped with hydrogen and face each other across a gap.", "check_against_measurements": {"summary": "Barriers for holes were compared with 18 photoemission values from three groups, mostly of simple oxides on GaN. A change of insulator within one group's values was 0.63 eV off, against 1.03 eV for predicting no change, but among the metal oxides alone it was hardly better than predicting no change. Barriers for electrons failed the same check (1.6 eV off, no better than no change), and oxynitrides, the interface's own dipole and the other properties are unchecked.", "properties": {"barrier for holes": {"bar": "missed, with an error in a change of 0.63 eV, where 0.5 was allowed and predicting no change gives 1.03", "least_change_taken_as_resolved": "0.65 eV"}}, "failed": {"barrier for electrons": "an error in a change of 1.63 eV, against a bar of 0.50 and 1.60 for predicting no change"}}, "known_limit": "Against 12 measured cases on GaN and SiC, ten of this method's conduction edges were within about 0.8 eV, as often high as low. MgO's was about 3 eV too low, and that of an oxide of Al and Ti 1.5 eV too high. So a change in the barrier for electrons between insulators was no better than predicting none.", "caveats": ["By our own rule, a cell is partly crystallised if its cations' strongest Bragg peak is over half a perfect crystal's. Glassy ones have 0.15 to 0.4 of it, and some lie between.", "The hybrid's gaps of these glasses can miss those of real films by about 2 eV either way. Silica's is 9.9 eV against a measured 8.9 (Afanas'ev and Stesmans, 2000), and MgO's barriers on GaN are 2.3 eV for holes and 0.1 for electrons, against a measured 1.2 and 2.8 (Supardan and colleagues, 2019)."], "quench_ps": 14.1, "partly_crystallised": false, "strongest_bragg_peak_of_the_cations": 0.318, "barriers_ev": {"electrons": 0.451, "holes": 1.899}, "r2scan_gap_at_one_k_point_ev": 2.634, "largest_force_left_ev_angstrom": 0.394, "structure_from_learned_potential": {"lattice_angstrom": [[9.228, 5.328, 0.0], [-9.228, 5.328, 0.0], [0.0, 0.0, 45.077]], "sites_fractional": [["Si", 0.0016, 0.5033, 0.6071], ["Si", 0.1643, 0.8346, 0.6068], ["Si", 0.9974, 0.9998, 0.6073], ["Si", 0.1671, 0.3406, 0.6103], ["Si", 0.3327, 0.6658, 0.6074], ["Si", 0.3375, 0.1662, 0.6097], ["Si", 0.4974, 0.4939, 0.6093], ["Si", 0.6639, 0.8319, 0.6075], ["Si", 0.4987, 0.9974, 0.6083], ["Si", 0.6693, 0.3372, 0.6082], ["Si", 0.8353, 0.6665, 0.609], ["Si", 0.8356, 0.1691, 0.6076], ["C", 0.1671, 0.669, 0.5934], ["C", 0.3329, 0.9995, 0.5941], ["C", 0.1679, 0.1694, 0.5967], ["C", 0.3344, 0.4997, 0.5943], ["C", 0.4994, 0.8326, 0.5937], ["C", 0.5009, 0.3315, 0.5939], ["C", 0.6665, 0.6644, 0.5957], ["C", 0.8321, 0.0001, 0.5936], ["C", 0.6665, 0.1673, 0.5951], ["C", 0.8345, 0.5023, 0.5939], ["C", 0.9977, 0.8335, 0.5937], ["C", 0.0008, 0.3356, 0.594], ["Si", 0.1668, 0.6671, 0.5519], ["Si", 0.3334, 0.0002, 0.5522], ["Si", 0.1673, 0.1678, 0.5532], ["Si", 0.3334, 0.4995, 0.5525], ["Si", 0.4997, 0.8331, 0.552], ["Si", 0.4999, 0.3327, 0.5524], ["Si", 0.6665, 0.6658, 0.5528], ["Si", 0.8331, 0.0, 0.5519], ["Si", 0.6663, 0.1668, 0.5526], ["Si", 0.8332, 0.5005, 0.5521], ["Si", 0.9992, 0.833, 0.5519], ["Si", 0.0005, 0.3338, 0.5522], ["C", 0.1667, 0.5, 0.5382], ["C", 0.3333, 0.8333, 0.5382], ["C", 0.1667, 1.0, 0.5382], ["C", 0.3333, 0.3333, 0.5382], ["C", 0.5, 0.6667, 0.5382], ["C", 0.5, 0.1667, 0.5382], ["C", 0.6667, 0.5, 0.5382], ["C", 0.8333, 0.8333, 0.5382], ["C", 0.6667, 1.0, 0.5382], ["C", 0.8333, 0.3333, 0.5382], ["C", 0.0, 0.6667, 0.5382], ["C", 0.0, 0.1667, 0.5382], ["Si", 0.1667, 0.5, 0.4962], ["Si", 0.3333, 0.8333, 0.4962], ["Si", 0.1667, 1.0, 0.4962], ["Si", 0.3333, 0.3333, 0.4962], ["Si", 0.5, 0.6667, 0.4962], ["Si", 0.5, 0.1667, 0.4962], ["Si", 0.6667, 0.5, 0.4962], ["Si", 0.8333, 0.8333, 0.4962], ["Si", 0.6667, 1.0, 0.4962], ["Si", 0.8333, 0.3333, 0.4962], ["Si", 0.0, 0.6667, 0.4962], ["Si", 0.0, 0.1667, 0.4962], ["C", 0.1667, 0.6667, 0.4822], ["C", 0.3333, 0.0, 0.4822], ["C", 0.1667, 0.1667, 0.4822], ["C", 0.3333, 0.5, 0.4822], ["C", 0.5, 0.8333, 0.4822], ["C", 0.5, 0.3333, 0.4822], ["C", 0.6667, 0.6667, 0.4822], ["C", 0.8333, 0.0, 0.4822], ["C", 0.6667, 0.1667, 0.4822], ["C", 0.8333, 0.5, 0.4822], ["C", 0.0, 0.8333, 0.4822], ["C", 0.0, 0.3333, 0.4822], ["Si", 0.1667, 0.6667, 0.4404], ["Si", 0.3333, 0.0, 0.4404], ["Si", 0.1667, 0.1667, 0.4404], ["Si", 0.3333, 0.5, 0.4404], ["Si", 0.5, 0.8333, 0.4404], ["Si", 0.5, 0.3333, 0.4404], ["Si", 0.6667, 0.6667, 0.4404], ["Si", 0.8333, 0.0, 0.4404], ["Si", 0.6667, 0.1667, 0.4404], ["Si", 0.8333, 0.5, 0.4404], ["Si", 0.0, 0.8333, 0.4404], ["Si", 0.0, 0.3333, 0.4404], ["C", 1.0, 0.5, 0.4265], ["C", 0.1667, 0.8333, 0.4265], ["C", 0.0, 0.0, 0.4265], ["C", 0.1667, 0.3333, 0.4265], ["C", 0.3333, 0.6667, 0.4265], ["C", 0.3333, 0.1667, 0.4265], ["C", 0.5, 0.5, 0.4265], ["C", 0.6667, 0.8333, 0.4265], ["C", 0.5, 1.0, 0.4265], ["C", 0.6667, 0.3333, 0.4265], ["C", 0.8333, 0.6667, 0.4265], ["C", 0.8333, 0.1667, 0.4265], ["Si", 1.0, 0.5, 0.3845], ["Si", 0.1667, 0.8333, 0.3845], ["Si", 0.0, 0.0, 0.3845], ["Si", 0.1667, 0.3333, 0.3845], ["Si", 0.3333, 0.6667, 0.3845], ["Si", 0.3333, 0.1667, 0.3845], ["Si", 0.5, 0.5, 0.3845], ["Si", 0.6667, 0.8333, 0.3845], ["Si", 0.5, 1.0, 0.3845], ["Si", 0.6667, 0.3333, 0.3845], ["Si", 0.8333, 0.6667, 0.3845], ["Si", 0.8333, 0.1667, 0.3845], ["C", 0.1667, 0.6667, 0.3705], ["C", 0.3333, 0.0, 0.3705], ["C", 0.1667, 0.1667, 0.3705], ["C", 0.3333, 0.5, 0.3705], ["C", 0.5, 0.8333, 0.3705], ["C", 0.5, 0.3333, 0.3705], ["C", 0.6667, 0.6667, 0.3705], ["C", 0.8333, 0.0, 0.3705], ["C", 0.6667, 0.1667, 0.3705], ["C", 0.8333, 0.5, 0.3705], ["C", 0.0, 0.8333, 0.3705], ["C", 0.0, 0.3333, 0.3705], ["H", 0.1667, 0.6667, 0.3468], ["H", 0.3333, 0.0, 0.3468], ["H", 0.1667, 0.1667, 0.3468], ["H", 0.3333, 0.5, 0.3468], ["H", 0.5, 0.8333, 0.3468], ["H", 0.5, 0.3333, 0.3468], ["H", 0.6667, 0.6667, 0.3468], ["H", 0.8333, 0.0, 0.3468], ["H", 0.6667, 0.1667, 0.3468], ["H", 0.8333, 0.5, 0.3468], ["H", 0.0, 0.8333, 0.3468], ["H", 0.0, 0.3333, 0.3468], ["Si", 0.9987, 0.5017, 0.0003], ["Si", 0.1703, 0.8357, 0.0006], ["Si", 0.0062, 0.0098, 0.9975], ["Si", 0.1655, 0.3348, 0.0004], ["Si", 0.3336, 0.6703, 0.9983], ["Si", 0.3355, 0.1691, 0.9994], ["Si", 0.4979, 0.5032, 0.999], ["Si", 0.6682, 0.8377, 0.0009], ["Si", 0.5016, 0.002, 0.9997], ["Si", 0.6641, 0.3341, 0.9994], ["Si", 0.8362, 0.6716, 0.999], ["Si", 0.8332, 0.1701, 0.0011], ["C", 0.1672, 0.6675, 0.0137], ["C", 0.3362, 0.0032, 0.0139], ["C", 0.1701, 0.1701, 0.0137], ["C", 0.3322, 0.5038, 0.0133], ["C", 0.4993, 0.8351, 0.0138], ["C", 0.5001, 0.3368, 0.0132], ["C", 0.6675, 0.6692, 0.0131], ["C", 0.8374, 0.004, 0.0136], ["C", 0.6657, 0.1687, 0.0143], ["C", 0.8314, 0.5018, 0.0134], ["C", 0.0031, 0.8398, 0.0125], ["C", 0.9995, 0.3356, 0.0145], ["Si", 0.167, 0.6665, 0.0557], ["Si", 0.334, 0.0007, 0.0557], ["Si", 0.1672, 0.1669, 0.0556], ["Si", 0.3331, 0.5009, 0.0554], ["Si", 0.4994, 0.8334, 0.0557], ["Si", 0.5, 0.334, 0.0554], ["Si", 0.6667, 0.6668, 0.0554], ["Si", 0.8347, 0.0007, 0.0556], ["Si", 0.6662, 0.1669, 0.0559], ["Si", 0.8327, 0.5002, 0.0555], ["Si", 0.0005, 0.835, 0.0551], ["Si", 0.9999, 0.3338, 0.056], ["C", 0.1667, 0.5, 0.0697], ["C", 0.3333, 0.8333, 0.0697], ["C", 0.1667, 1.0, 0.0697], ["C", 0.3333, 0.3333, 0.0697], ["C", 0.5, 0.6667, 0.0697], ["C", 0.5, 0.1667, 0.0697], ["C", 0.6667, 0.5, 0.0697], ["C", 0.8333, 0.8333, 0.0697], ["C", 0.6667, 1.0, 0.0697], ["C", 0.8333, 0.3333, 0.0697], ["C", 0.0, 0.6667, 0.0697], ["C", 0.0, 0.1667, 0.0697], ["Si", 0.1667, 0.5, 0.1117], ["Si", 0.3333, 0.8333, 0.1117], ["Si", 0.1667, 1.0, 0.1117], ["Si", 0.3333, 0.3333, 0.1117], ["Si", 0.5, 0.6667, 0.1117], ["Si", 0.5, 0.1667, 0.1117], ["Si", 0.6667, 0.5, 0.1117], ["Si", 0.8333, 0.8333, 0.1117], ["Si", 0.6667, 1.0, 0.1117], ["Si", 0.8333, 0.3333, 0.1117], ["Si", 0.0, 0.6667, 0.1117], ["Si", 0.0, 0.1667, 0.1117], ["C", 0.1667, 0.6667, 0.1257], ["C", 0.3333, 0.0, 0.1257], ["C", 0.1667, 0.1667, 0.1257], ["C", 0.3333, 0.5, 0.1257], ["C", 0.5, 0.8333, 0.1257], ["C", 0.5, 0.3333, 0.1257], ["C", 0.6667, 0.6667, 0.1257], ["C", 0.8333, 0.0, 0.1257], ["C", 0.6667, 0.1667, 0.1257], ["C", 0.8333, 0.5, 0.1257], ["C", 0.0, 0.8333, 0.1257], ["C", 0.0, 0.3333, 0.1257], ["Si", 0.1667, 0.6667, 0.1676], ["Si", 0.3333, 0.0, 0.1676], ["Si", 0.1667, 0.1667, 0.1676], ["Si", 0.3333, 0.5, 0.1676], ["Si", 0.5, 0.8333, 0.1676], ["Si", 0.5, 0.3333, 0.1676], ["Si", 0.6667, 0.6667, 0.1676], ["Si", 0.8333, 0.0, 0.1676], ["Si", 0.6667, 0.1667, 0.1676], ["Si", 0.8333, 0.5, 0.1676], ["Si", 0.0, 0.8333, 0.1676], ["Si", 0.0, 0.3333, 0.1676], ["C", 1.0, 0.5, 0.1814], ["C", 0.1667, 0.8333, 0.1814], ["C", 0.0, 0.0, 0.1814], ["C", 0.1667, 0.3333, 0.1814], ["C", 0.3333, 0.6667, 0.1814], ["C", 0.3333, 0.1667, 0.1814], ["C", 0.5, 0.5, 0.1814], ["C", 0.6667, 0.8333, 0.1814], ["C", 0.5, 1.0, 0.1814], ["C", 0.6667, 0.3333, 0.1814], ["C", 0.8333, 0.6667, 0.1814], ["C", 0.8333, 0.1667, 0.1814], ["Si", 1.0, 0.5, 0.2234], ["Si", 0.1667, 0.8333, 0.2234], ["Si", 0.0, 0.0, 0.2234], ["Si", 0.1667, 0.3333, 0.2234], ["Si", 0.3333, 0.6667, 0.2234], ["Si", 0.3333, 0.1667, 0.2234], ["Si", 0.5, 0.5, 0.2234], ["Si", 0.6667, 0.8333, 0.2234], ["Si", 0.5, 1.0, 0.2234], ["Si", 0.6667, 0.3333, 0.2234], ["Si", 0.8333, 0.6667, 0.2234], ["Si", 0.8333, 0.1667, 0.2234], ["C", 0.1667, 0.6667, 0.2374], ["C", 0.3333, 0.0, 0.2374], ["C", 0.1667, 0.1667, 0.2374], ["C", 0.3333, 0.5, 0.2374], ["C", 0.5, 0.8333, 0.2374], ["C", 0.5, 0.3333, 0.2374], ["C", 0.6667, 0.6667, 0.2374], ["C", 0.8333, 0.0, 0.2374], ["C", 0.6667, 0.1667, 0.2374], ["C", 0.8333, 0.5, 0.2374], ["C", 0.0, 0.8333, 0.2374], ["C", 0.0, 0.3333, 0.2374], ["H", 0.1667, 0.6667, 0.2612], ["H", 0.3333, 0.0, 0.2612], ["H", 0.1667, 0.1667, 0.2612], ["H", 0.3333, 0.5, 0.2612], ["H", 0.5, 0.8333, 0.2612], ["H", 0.5, 0.3333, 0.2612], ["H", 0.6667, 0.6667, 0.2612], ["H", 0.8333, 0.0, 0.2612], ["H", 0.6667, 0.1667, 0.2612], ["H", 0.8333, 0.5, 0.2612], ["H", 0.0, 0.8333, 0.2612], ["H", 0.0, 0.3333, 0.2612], ["Ta", 0.7497, 0.146, 0.8486], ["O", 0.8569, 0.6724, 0.6466], ["O", 0.7917, 0.9983, 0.8591], ["O", 0.1519, 0.8441, 0.6436], ["O", 0.4273, 0.2182, 0.8923], ["Ta", 0.1887, 0.5245, 0.6744], ["O", 0.8566, 0.041, 0.9194], ["O", 0.8477, 0.6807, 0.9632], ["O", 0.5543, 0.8464, 0.9091], ["Zr", 0.8594, 0.4799, 0.6777], ["O", 0.4629, 0.5665, 0.8818], ["O", 0.8916, 0.5608, 0.7602], ["O", 0.003, 0.4388, 0.695], ["O", 0.6322, 0.3804, 0.7959], ["Zr", 0.5046, 0.3311, 0.6743], ["O", 0.0663, 0.7231, 0.9135], ["O", 0.1625, 0.9632, 0.6931], ["O", 0.1287, 0.6401, 0.8549], ["O", 0.2917, 0.4897, 0.7022], ["O", 0.5205, 0.7136, 0.7342], ["O", 0.6858, 0.3182, 0.6999], ["O", 0.2719, 0.1681, 0.8419], ["O", 0.6839, 0.3583, 0.6448], ["Zr", 0.3242, 0.9107, 0.6737], ["O", 0.9638, 0.8632, 0.8143], ["O", 0.8243, 0.1713, 0.9647], ["O", 0.7559, 0.1991, 0.8089], ["O", 0.005, 0.5135, 0.6433], ["Zr", 0.0175, 0.9996, 0.857], ["Ta", 0.8041, 0.3778, 0.7866], ["Zr", 0.6003, 0.82, 0.7696], ["Zr", 0.4757, 0.1559, 0.9322], ["O", 0.3365, 0.6794, 0.9612], ["Zr", 0.273, 0.0948, 0.7303], ["O", 0.1406, 0.8941, 0.8564], ["Zr", 0.0919, 0.4694, 0.8774], ["O", 0.7013, 0.0555, 0.7026], ["O", 0.1643, 0.3687, 0.646], ["Ta", 0.3637, 0.9234, 0.7791], ["O", 0.1842, 0.1154, 0.772], ["Ta", 0.0674, 0.1935, 0.9306], ["O", 0.3574, 0.1634, 0.6457], ["Ta", 0.0359, 0.7348, 0.7448], ["O", 0.3491, 0.9527, 0.9091], ["O", 0.4872, 0.9817, 0.6444], ["Ta", 0.6799, 0.994, 0.936], ["O", 0.6012, 0.5095, 0.7011], ["Ta", 0.6458, 0.5788, 0.8161], ["O", 0.9603, 0.6819, 0.7022], ["Zr", 0.3348, 0.3483, 0.8724], ["Zr", 0.0303, 0.6961, 0.8265], ["O", 0.2502, 0.6154, 0.909], ["O", 0.243, 0.7188, 0.6907], ["O", 0.8122, 0.9784, 0.7714], ["O", 0.6562, 0.6691, 0.9179], ["Ta", 0.6253, 0.1449, 0.7252], ["Zr", 0.4545, 0.5027, 0.7278], ["O", 0.6554, 0.3178, 0.9626], ["Zr", 0.8405, 0.3537, 0.9354], ["O", 0.8709, 0.8159, 0.8816], ["O", 0.4308, 0.8062, 0.7948], ["Ta", 0.2394, 0.7707, 0.9295], ["Zr", 0.3507, 0.0449, 0.862], ["O", 0.4007, 0.3896, 0.7668], ["O", 0.9852, 0.8686, 0.7515], ["O", 0.151, 0.3227, 0.9646], ["O", 0.0094, 0.1206, 0.8202], ["O", 0.4851, 0.5065, 0.9632], ["O", 0.1905, 0.8342, 0.9649], ["O", 0.777, 0.2675, 0.7515], ["O", 0.8739, 0.3193, 0.8661], ["O", 0.6545, 0.6604, 0.7791], ["O", 0.4405, 0.1427, 0.7596], ["O", 0.3791, 0.0397, 0.8123], ["O", 0.8004, 0.4803, 0.9103], ["O", 0.4413, 0.0831, 0.7026], ["O", 0.0025, 0.3249, 0.9163], ["O", 0.54, 0.9774, 0.753], ["O", 0.8431, 0.1639, 0.6438], ["O", 0.1483, 0.7729, 0.7867], ["O", 0.6653, 0.1572, 0.9179], ["Zr", 0.7887, 0.9961, 0.67], ["O", 0.9685, 0.4892, 0.8082], ["O", 0.2481, 0.8795, 0.7403], ["Zr", 0.8507, 0.6793, 0.9194], ["O", 0.5571, 0.0745, 0.8581], ["O", 0.4913, 0.4686, 0.6448], ["O", 0.4668, 0.4199, 0.8301], ["O", 0.1787, 0.3774, 0.8565], ["Ta", 0.9852, 0.0057, 0.7877], ["Zr", 0.6599, 0.7775, 0.8795], ["O", 0.6672, 0.8565, 0.965], ["O", 0.1132, 0.1248, 0.8938], ["O", 0.9865, 0.4945, 0.9643], ["Zr", 0.3916, 0.2521, 0.7967], ["O", 0.6632, 0.8391, 0.6439], ["O", 0.6311, 0.7233, 0.836], ["O", 0.3476, 0.274, 0.7078], ["O", 0.0234, 0.0397, 0.9612], ["O", 0.3198, 0.6609, 0.6431], ["O", 0.5101, 0.0051, 0.9625], ["Ta", 0.9842, 0.8423, 0.6733], ["O", 0.8121, 0.5954, 0.8333], ["Zr", 0.423, 0.5773, 0.928], ["O", 0.9764, 0.981, 0.6441], ["O", 0.2783, 0.3645, 0.9163], ["O", 0.8726, 0.8947, 0.6952], ["O", 0.3471, 0.164, 0.963]]}, "structure_after_r2scan": {"lattice_angstrom": [[9.228, 5.328, 0.0], [-9.228, 5.328, 0.0], [0.0, 0.0, 45.077]], "sites_fractional": [["Si", 0.9978, 0.4998, 0.6073], ["Si", 0.1631, 0.8329, 0.6061], ["Si", 0.9972, 0.9977, 0.607], ["Si", 0.1645, 0.3366, 0.609], ["Si", 0.3292, 0.6661, 0.6094], ["Si", 0.3335, 0.1642, 0.6089], ["Si", 0.4957, 0.4923, 0.6096], ["Si", 0.6628, 0.8306, 0.6078], ["Si", 0.4962, 0.9962, 0.608], ["Si", 0.6658, 0.3341, 0.6076], ["Si", 0.8323, 0.6655, 0.6076], ["Si", 0.8334, 0.1663, 0.6077], ["C", 0.1649, 0.6662, 0.594], ["C", 0.3312, 0.9984, 0.5937], ["C", 0.1656, 0.1677, 0.5959], ["C", 0.3327, 0.5009, 0.5953], ["C", 0.4966, 0.83, 0.5944], ["C", 0.4984, 0.3303, 0.5937], ["C", 0.6634, 0.663, 0.5954], ["C", 0.8311, 0.9981, 0.5937], ["C", 0.6648, 0.1653, 0.595], ["C", 0.8321, 0.4998, 0.5938], ["C", 0.9973, 0.8323, 0.5931], ["C", 0.9984, 0.3334, 0.5939], ["Si", 0.1667, 0.6665, 0.5521], ["Si", 0.3332, 0.0, 0.552], ["Si", 0.1667, 0.1673, 0.5528], ["Si", 0.3335, 0.5005, 0.5528], ["Si", 0.4989, 0.8321, 0.5523], ["Si", 0.4996, 0.3326, 0.5522], ["Si", 0.6657, 0.6655, 0.5527], ["Si", 0.8329, 0.9996, 0.552], ["Si", 0.666, 0.1663, 0.5525], ["Si", 0.833, 0.4999, 0.5519], ["Si", 0.9993, 0.8331, 0.5516], ["Si", 0.9998, 0.3333, 0.5521], ["C", 0.1667, 0.5, 0.5382], ["C", 0.3333, 0.8333, 0.5382], ["C", 0.1667, 1.0, 0.5382], ["C", 0.3333, 0.3333, 0.5382], ["C", 0.5, 0.6667, 0.5382], ["C", 0.5, 0.1667, 0.5382], ["C", 0.6667, 0.5, 0.5382], ["C", 0.8333, 0.8333, 0.5382], ["C", 0.6667, 1.0, 0.5382], ["C", 0.8333, 0.3333, 0.5382], ["C", 0.0, 0.6667, 0.5382], ["C", 0.0, 0.1667, 0.5382], ["Si", 0.1667, 0.5, 0.4962], ["Si", 0.3333, 0.8333, 0.4962], ["Si", 0.1667, 1.0, 0.4962], ["Si", 0.3333, 0.3333, 0.4962], ["Si", 0.5, 0.6667, 0.4962], ["Si", 0.5, 0.1667, 0.4962], ["Si", 0.6667, 0.5, 0.4962], ["Si", 0.8333, 0.8333, 0.4962], ["Si", 0.6667, 1.0, 0.4962], ["Si", 0.8333, 0.3333, 0.4962], ["Si", 0.0, 0.6667, 0.4962], ["Si", 0.0, 0.1667, 0.4962], ["C", 0.1667, 0.6667, 0.4822], ["C", 0.3333, 0.0, 0.4822], ["C", 0.1667, 0.1667, 0.4822], ["C", 0.3333, 0.5, 0.4822], ["C", 0.5, 0.8333, 0.4822], ["C", 0.5, 0.3333, 0.4822], ["C", 0.6667, 0.6667, 0.4822], ["C", 0.8333, 0.0, 0.4822], ["C", 0.6667, 0.1667, 0.4822], ["C", 0.8333, 0.5, 0.4822], ["C", 0.0, 0.8333, 0.4822], ["C", 0.0, 0.3333, 0.4822], ["Si", 0.1667, 0.6667, 0.4404], ["Si", 0.3333, 0.0, 0.4404], ["Si", 0.1667, 0.1667, 0.4404], ["Si", 0.3333, 0.5, 0.4404], ["Si", 0.5, 0.8333, 0.4404], ["Si", 0.5, 0.3333, 0.4404], ["Si", 0.6667, 0.6667, 0.4404], ["Si", 0.8333, 0.0, 0.4404], ["Si", 0.6667, 0.1667, 0.4404], ["Si", 0.8333, 0.5, 0.4404], ["Si", 0.0, 0.8333, 0.4404], ["Si", 0.0, 0.3333, 0.4404], ["C", 1.0, 0.5, 0.4265], ["C", 0.1667, 0.8333, 0.4265], ["C", 0.0, 0.0, 0.4265], ["C", 0.1667, 0.3333, 0.4265], ["C", 0.3333, 0.6667, 0.4265], ["C", 0.3333, 0.1667, 0.4265], ["C", 0.5, 0.5, 0.4265], ["C", 0.6667, 0.8333, 0.4265], ["C", 0.5, 1.0, 0.4265], ["C", 0.6667, 0.3333, 0.4265], ["C", 0.8333, 0.6667, 0.4265], ["C", 0.8333, 0.1667, 0.4265], ["Si", 1.0, 0.5, 0.3845], ["Si", 0.1667, 0.8333, 0.3845], ["Si", 0.0, 0.0, 0.3845], ["Si", 0.1667, 0.3333, 0.3845], ["Si", 0.3333, 0.6667, 0.3845], ["Si", 0.3333, 0.1667, 0.3845], ["Si", 0.5, 0.5, 0.3845], ["Si", 0.6667, 0.8333, 0.3845], ["Si", 0.5, 1.0, 0.3845], ["Si", 0.6667, 0.3333, 0.3845], ["Si", 0.8333, 0.6667, 0.3845], ["Si", 0.8333, 0.1667, 0.3845], ["C", 0.1667, 0.6667, 0.3705], ["C", 0.3333, 0.0, 0.3705], ["C", 0.1667, 0.1667, 0.3705], ["C", 0.3333, 0.5, 0.3705], ["C", 0.5, 0.8333, 0.3705], ["C", 0.5, 0.3333, 0.3705], ["C", 0.6667, 0.6667, 0.3705], ["C", 0.8333, 0.0, 0.3705], ["C", 0.6667, 0.1667, 0.3705], ["C", 0.8333, 0.5, 0.3705], ["C", 0.0, 0.8333, 0.3705], ["C", 0.0, 0.3333, 0.3705], ["H", 0.1667, 0.6667, 0.3468], ["H", 0.3333, 0.0, 0.3468], ["H", 0.1667, 0.1667, 0.3468], ["H", 0.3333, 0.5, 0.3468], ["H", 0.5, 0.8333, 0.3468], ["H", 0.5, 0.3333, 0.3468], ["H", 0.6667, 0.6667, 0.3468], ["H", 0.8333, 0.0, 0.3468], ["H", 0.6667, 0.1667, 0.3468], ["H", 0.8333, 0.5, 0.3468], ["H", 0.0, 0.8333, 0.3468], ["H", 0.0, 0.3333, 0.3468], ["Si", 1.0, 0.4997, 0.0004], ["Si", 0.1709, 0.8337, 0.0006], ["Si", 0.0062, 0.0065, 0.9984], ["Si", 0.1673, 0.3325, 0.0002], ["Si", 0.335, 0.6687, 0.999], ["Si", 0.3361, 0.1671, 0.9996], ["Si", 0.4987, 0.5012, 0.999], ["Si", 0.6687, 0.8355, 0.0013], ["Si", 0.5026, 0.9998, 0.0002], ["Si", 0.6655, 0.332, 0.9999], ["Si", 0.8366, 0.6689, 0.9993], ["Si", 0.8339, 0.1675, 0.0015], ["C", 0.1677, 0.666, 0.0138], ["C", 0.3365, 0.0013, 0.0139], ["C", 0.1708, 0.1682, 0.0139], ["C", 0.3331, 0.5016, 0.0133], ["C", 0.5004, 0.8335, 0.0141], ["C", 0.501, 0.3352, 0.0132], ["C", 0.668, 0.6672, 0.0131], ["C", 0.8375, 0.0017, 0.0139], ["C", 0.6668, 0.1669, 0.0145], ["C", 0.8326, 0.4999, 0.0135], ["C", 0.0037, 0.8372, 0.0126], ["C", 0.0012, 0.3338, 0.0142], ["Si", 0.1669, 0.6661, 0.0557], ["Si", 0.3341, 0.0004, 0.0558], ["Si", 0.1674, 0.1666, 0.0556], ["Si", 0.333, 0.5004, 0.0554], ["Si", 0.4995, 0.8331, 0.0559], ["Si", 0.5001, 0.3338, 0.0554], ["Si", 0.6667, 0.6663, 0.0554], ["Si", 0.8346, 0.0004, 0.0558], ["Si", 0.6663, 0.1666, 0.056], ["Si", 0.8327, 0.4997, 0.0555], ["Si", 0.0007, 0.8345, 0.0552], ["Si", 0.0003, 0.3334, 0.0559], ["C", 0.1667, 0.5, 0.0697], ["C", 0.3333, 0.8333, 0.0697], ["C", 0.1667, 1.0, 0.0697], ["C", 0.3333, 0.3333, 0.0697], ["C", 0.5, 0.6667, 0.0697], ["C", 0.5, 0.1667, 0.0697], ["C", 0.6667, 0.5, 0.0697], ["C", 0.8333, 0.8333, 0.0697], ["C", 0.6667, 1.0, 0.0697], ["C", 0.8333, 0.3333, 0.0697], ["C", 0.0, 0.6667, 0.0697], ["C", 0.0, 0.1667, 0.0697], ["Si", 0.1667, 0.5, 0.1117], ["Si", 0.3333, 0.8333, 0.1117], ["Si", 0.1667, 1.0, 0.1117], ["Si", 0.3333, 0.3333, 0.1117], ["Si", 0.5, 0.6667, 0.1117], ["Si", 0.5, 0.1667, 0.1117], ["Si", 0.6667, 0.5, 0.1117], ["Si", 0.8333, 0.8333, 0.1117], ["Si", 0.6667, 1.0, 0.1117], ["Si", 0.8333, 0.3333, 0.1117], ["Si", 0.0, 0.6667, 0.1117], ["Si", 0.0, 0.1667, 0.1117], ["C", 0.1667, 0.6667, 0.1257], ["C", 0.3333, 0.0, 0.1257], ["C", 0.1667, 0.1667, 0.1257], ["C", 0.3333, 0.5, 0.1257], ["C", 0.5, 0.8333, 0.1257], ["C", 0.5, 0.3333, 0.1257], ["C", 0.6667, 0.6667, 0.1257], ["C", 0.8333, 0.0, 0.1257], ["C", 0.6667, 0.1667, 0.1257], ["C", 0.8333, 0.5, 0.1257], ["C", 0.0, 0.8333, 0.1257], ["C", 0.0, 0.3333, 0.1257], ["Si", 0.1667, 0.6667, 0.1676], ["Si", 0.3333, 0.0, 0.1676], ["Si", 0.1667, 0.1667, 0.1676], ["Si", 0.3333, 0.5, 0.1676], ["Si", 0.5, 0.8333, 0.1676], ["Si", 0.5, 0.3333, 0.1676], ["Si", 0.6667, 0.6667, 0.1676], ["Si", 0.8333, 0.0, 0.1676], ["Si", 0.6667, 0.1667, 0.1676], ["Si", 0.8333, 0.5, 0.1676], ["Si", 0.0, 0.8333, 0.1676], ["Si", 0.0, 0.3333, 0.1676], ["C", 1.0, 0.5, 0.1814], ["C", 0.1667, 0.8333, 0.1814], ["C", 0.0, 0.0, 0.1814], ["C", 0.1667, 0.3333, 0.1814], ["C", 0.3333, 0.6667, 0.1814], ["C", 0.3333, 0.1667, 0.1814], ["C", 0.5, 0.5, 0.1814], ["C", 0.6667, 0.8333, 0.1814], ["C", 0.5, 1.0, 0.1814], ["C", 0.6667, 0.3333, 0.1814], ["C", 0.8333, 0.6667, 0.1814], ["C", 0.8333, 0.1667, 0.1814], ["Si", 1.0, 0.5, 0.2234], ["Si", 0.1667, 0.8333, 0.2234], ["Si", 0.0, 0.0, 0.2234], ["Si", 0.1667, 0.3333, 0.2234], ["Si", 0.3333, 0.6667, 0.2234], ["Si", 0.3333, 0.1667, 0.2234], ["Si", 0.5, 0.5, 0.2234], ["Si", 0.6667, 0.8333, 0.2234], ["Si", 0.5, 1.0, 0.2234], ["Si", 0.6667, 0.3333, 0.2234], ["Si", 0.8333, 0.6667, 0.2234], ["Si", 0.8333, 0.1667, 0.2234], ["C", 0.1667, 0.6667, 0.2374], ["C", 0.3333, 0.0, 0.2374], ["C", 0.1667, 0.1667, 0.2374], ["C", 0.3333, 0.5, 0.2374], ["C", 0.5, 0.8333, 0.2374], ["C", 0.5, 0.3333, 0.2374], ["C", 0.6667, 0.6667, 0.2374], ["C", 0.8333, 0.0, 0.2374], ["C", 0.6667, 0.1667, 0.2374], ["C", 0.8333, 0.5, 0.2374], ["C", 0.0, 0.8333, 0.2374], ["C", 0.0, 0.3333, 0.2374], ["H", 0.1667, 0.6667, 0.2612], ["H", 0.3333, 0.0, 0.2612], ["H", 0.1667, 0.1667, 0.2612], ["H", 0.3333, 0.5, 0.2612], ["H", 0.5, 0.8333, 0.2612], ["H", 0.5, 0.3333, 0.2612], ["H", 0.6667, 0.6667, 0.2612], ["H", 0.8333, 0.0, 0.2612], ["H", 0.6667, 0.1667, 0.2612], ["H", 0.8333, 0.5, 0.2612], ["H", 0.0, 0.8333, 0.2612], ["H", 0.0, 0.3333, 0.2612], ["Ta", 0.7735, 0.1442, 0.8475], ["O", 0.8496, 0.6722, 0.6444], ["O", 0.8101, 0.9944, 0.8582], ["O", 0.1531, 0.8365, 0.6432], ["O", 0.4392, 0.2146, 0.8931], ["Ta", 0.1663, 0.4933, 0.6749], ["O", 0.8595, 0.0342, 0.9197], ["O", 0.848, 0.6745, 0.9635], ["O", 0.56, 0.8397, 0.9093], ["Zr", 0.8384, 0.4414, 0.6777], ["O", 0.474, 0.5675, 0.8808], ["O", 0.9609, 0.5476, 0.7526], ["O", 0.9814, 0.3913, 0.6935], ["O", 0.672, 0.3838, 0.7925], ["Zr", 0.4901, 0.3156, 0.6736], ["O", 0.0699, 0.7149, 0.9137], ["O", 0.158, 0.9049, 0.6958], ["O", 0.1443, 0.614, 0.8592], ["O", 0.2736, 0.4614, 0.7021], ["O", 0.5096, 0.6768, 0.7393], ["O", 0.6603, 0.2863, 0.6989], ["O", 0.307, 0.1682, 0.8417], ["O", 0.6744, 0.3492, 0.6443], ["Zr", 0.3198, 0.8678, 0.6727], ["O", 0.9611, 0.8073, 0.8114], ["O", 0.8258, 0.1665, 0.9649], ["O", 0.7872, 0.198, 0.807], ["O", 0.9977, 0.5028, 0.6439], ["Zr", 0.0324, 0.9856, 0.8592], ["Ta", 0.8351, 0.3699, 0.7832], ["Zr", 0.6287, 0.8019, 0.7709], ["Zr", 0.4816, 0.1531, 0.9339], ["O", 0.3405, 0.6785, 0.9619], ["Zr", 0.2762, 0.0518, 0.7325], ["O", 0.1604, 0.8905, 0.857], ["Zr", 0.1246, 0.4463, 0.88], ["O", 0.6979, 0.034, 0.7014], ["O", 0.1613, 0.3601, 0.6451], ["Ta", 0.3987, 0.9111, 0.7842], ["O", 0.2151, 0.0873, 0.7748], ["Ta", 0.0717, 0.1833, 0.9313], ["O", 0.3442, 0.16, 0.6449], ["Ta", 0.0747, 0.7113, 0.7314], ["O", 0.3562, 0.9483, 0.9095], ["O", 0.4797, 0.9775, 0.6439], ["Ta", 0.683, 0.9889, 0.9363], ["O", 0.5815, 0.4873, 0.7013], ["Ta", 0.6894, 0.5767, 0.8179], ["O", 0.9317, 0.6479, 0.6967], ["Zr", 0.3658, 0.3504, 0.8708], ["Zr", 0.0556, 0.6784, 0.8305], ["O", 0.262, 0.6136, 0.9107], ["O", 0.1947, 0.6767, 0.697], ["O", 0.8464, 0.9524, 0.769], ["O", 0.6627, 0.665, 0.9177], ["Ta", 0.6191, 0.1171, 0.7266], ["Zr", 0.4366, 0.4713, 0.729], ["O", 0.6581, 0.314, 0.9629], ["Zr", 0.8446, 0.3485, 0.9358], ["O", 0.8806, 0.8068, 0.8823], ["O", 0.4896, 0.8138, 0.8002], ["Ta", 0.2439, 0.7671, 0.93], ["Zr", 0.3761, 0.0433, 0.8625], ["O", 0.4103, 0.3687, 0.7677], ["O", 0.0381, 0.8551, 0.7471], ["O", 0.1597, 0.3189, 0.9641], ["O", 0.0318, 0.077, 0.8192], ["O", 0.4865, 0.5033, 0.9631], ["O", 0.1929, 0.8328, 0.9648], ["O", 0.7861, 0.2534, 0.7478], ["O", 0.9055, 0.3117, 0.8652], ["O", 0.6883, 0.6489, 0.78], ["O", 0.4645, 0.1234, 0.7575], ["O", 0.4355, 0.0565, 0.8132], ["O", 0.7947, 0.4687, 0.9112], ["O", 0.4301, 0.026, 0.7032], ["O", 0.005, 0.3138, 0.9174], ["O", 0.5686, 0.9577, 0.7538], ["O", 0.8404, 0.1613, 0.6439], ["O", 0.2195, 0.7866, 0.8013], ["O", 0.6699, 0.1526, 0.9188], ["Zr", 0.7984, 0.9935, 0.6699], ["O", 0.9926, 0.4901, 0.8058], ["O", 0.2714, 0.8412, 0.7463], ["Zr", 0.8549, 0.6697, 0.9201], ["O", 0.5862, 0.0799, 0.86], ["O", 0.4867, 0.4648, 0.6451], ["O", 0.5057, 0.4164, 0.8299], ["O", 0.1999, 0.3561, 0.8538], ["Ta", 0.0093, 0.9618, 0.7863], ["Zr", 0.6716, 0.7749, 0.8795], ["O", 0.6681, 0.8511, 0.9653], ["O", 0.1168, 0.1065, 0.8957], ["O", 0.9899, 0.4913, 0.9642], ["Zr", 0.4223, 0.244, 0.7977], ["O", 0.6646, 0.8382, 0.6443], ["O", 0.6625, 0.7158, 0.8367], ["O", 0.3395, 0.2319, 0.7092], ["O", 0.0236, 0.0332, 0.9619], ["O", 0.3083, 0.668, 0.6467], ["O", 0.5124, 0.0016, 0.9629], ["Ta", 0.981, 0.8254, 0.6714], ["O", 0.8324, 0.5682, 0.8398], ["Zr", 0.4314, 0.5788, 0.928], ["O", 0.9834, 0.9784, 0.644], ["O", 0.2769, 0.3669, 0.9126], ["O", 0.8814, 0.8872, 0.6946], ["O", 0.3479, 0.1622, 0.963]]}, "definitions": "The barrier for holes is the channel's valence edge less the insulator's, and that for electrons is the insulator's conduction edge less the channel's. By our own rule, the glass's valence edge passes over one filled level for every 20 anions, which in oxides usually puts it 0.2 to 0.7 eV under the highest, and with nitrogen can put it further. Its conduction edge passes over up to as many empty levels that are spread over fewer than ten atoms.", "run_times": ["r²SCAN and HSE06 on the channel's crystal (8 atoms): 8 s on 16 vCPUs (Intel Xeon).", "melt, quench and vibrations of the glass with PET-MAD, 6 runs (96 atoms): 2,016 to 2,925 s each on 4 vCPUs (AMD EPYC).", "r²SCAN relaxation of the glass in the DFT code, 6 runs (96 atoms): 234 to 653 s each on 16 vCPUs (AMD EPYC, Intel Xeon).", "levels of the glass in the DFT code, once with HSE06 and twice with dielectric-dependent PBE0, 6 runs (96 atoms): 194 to 673 s each on 16 vCPUs (AMD EPYC, Intel Xeon).", "melt and quench of the insulator on the channel with PET-MAD, 10 runs (276 atoms): 805 to 3,908 s each on 16 vCPUs (AMD EPYC, Intel Xeon).", "r²SCAN relaxation of the stack in the DFT code, 10 runs (372 atoms): 192 to 626 s each on 16 vCPUs (AMD EPYC, Intel Xeon)."]}